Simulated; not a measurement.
{"formula": "CsLiHgTe2", "space_group": "I-4m2", "property": "self-trapping of a carrier as a small polaron", "of": {"carrier": "electron"}, "method": {"name": "r²SCAN+rVV10 supercell at one k-point, searched from several distortions in PBEsol, with the carrier's self-interaction avoided by taking its energy from an orbital of the distorted, neutral cell and its forces from a run with a twentieth of it, and corrected for the cell's size", "program": "VASP 6.6.1, with our DFT code for the permittivities, and pydefect 0.10.1 for the correction", "known_error": "In 34 cases in oxides and halides, of which only three were free holes, it agreed with measurement on whether a carrier traps itself."}, "notes": ["The supercell has 50 atoms, and its images lie 10.7 Å apart. In that cell, at one mean-value k-point, away from Γ, VASP relaxed one starting distortion with PBEsol, and then with r²SCAN+rVV10 the lowest that stayed localised. In r²SCAN+rVV10, at that k-point, the undistorted cell's lowest empty orbital is 50% on Te and 45% on Hg, counting only what lies within spheres about the atoms, which would miss much of it if it is s-like. The electron's level is the energy of the lowest empty orbital of the distorted, neutral cell.", "A starting distortion around a single atom was calculated for Hg, and for no other element.", "The values leave out spin–orbit coupling.", "The remaining notes are on the crystal's structure and ground state.", "Without spin–orbit coupling, a narrow gap in r²SCAN+rVV10 of a compound of Sb, Te, Hg or Tl can be too wide as well as too narrow.", "With spin–orbit coupling a gap in r²SCAN+rVV10 is usually too narrow, so it needn't be nearer the real one than the gap without."], "caution": "The crystal's structure or ground state is in some doubt; see the notes after the results.", "structure": {"cell": {"a": 4.621, "c": 15.528}, "sites": [["Cs", "2a", 0, 0, 0], ["Li", "2c", 0, 0.5, 0.25], ["Hg", "2d", 0, 0.5, 0.75], ["Te", "4e", 0, 0, 0.3593]], "relaxed_in": "r²SCAN+rVV10", "starting_structure": "a guess, made by putting other elements into another crystal's structure, and relaxing or resizing it with learned potentials"}, "values": {"trapping_energy_eV": 0.0}, "ground_state": {"method": "r²SCAN+rVV10", "program": "our DFT code", "energy_above_hull_meV_per_atom": 0, "magnetic_order": "none"}, "notes_on_the_results": {"notes": ["A localised electron is only metastable, and costs 0.50 eV more than a free one at the conduction-band bottom. So the trapping energy is given as 0. Its level lies 0.02 eV above that edge, and the distortion costs 0.48 eV.", "33% of its orbital is on one Hg, with 46% in all on four Te nearby. The Hg's 4 bonds to Te, of 2.87 Å, lengthen by 0.16 Å.", "These energies already include pydefect's correction for the cell's small size, mostly for the ions' polarisation beyond it. It lowers the electron's energy by 0.12 eV and deepens its level by 0.24 eV, but those parts depend on the supercell, and only the totals belong to the crystal. The correction uses a high-frequency permittivity of 5.9 to 7.0 by axis, and a static permittivity of 10.1 to 13.8 by axis.", "The remaining notes are on the crystal's structure and ground state.", "Learned potentials relaxed some other structures of this formula and put them higher, and DFT didn't calculate them, so one may still be lower."]}, "run_times": {"this_property": ["Our DFT code, r²SCAN single point, 2 runs (5 atoms): 5 s (75 k-points) and 7 s (243 k-points) on 4 vCPUs (Intel Xeon).", "Our DFT code, r²SCAN single point with band energies, 2 runs (5 atoms, 75 k-points): 9 s (bands at 3 k-points) and 16 s (bands at 54 k-points) on 4 vCPUs (Intel Xeon).", "Our DFT code, r²SCAN DFPT Γ-point phonons, permittivity and Born charges with their ground state (5 atoms, 147 k-points, 588-point k-mesh for the density and further k-points of its own for the field's response): 61 s on 16 vCPUs (Intel Xeon).", "pydefect, finite-size charge corrections, 2 runs: 3 to 4 s each on 4 vCPUs (AMD EPYC)."]}}